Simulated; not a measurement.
{"formula": "HgP2", "space_group": "Pna2_1", "property": "point defect", "of": {"defect": "P vacancy", "site": ["P", "4a", 0.0082, 0.7289, 0.1547]}, "method": {"name": "HSE06 supercell at one k-point, with the atoms held where r²SCAN left them after a search in PBEsol, and corrected for its size", "program": "VASP 6.6.1, with our DFT code for the band gap and the permittivities, and pydefect 0.10.1 for the correction", "known_error": "This sort of defect wasn't checked systematically, but donors' levels deeper than 0.1 eV were 0.3 eV from measured ones on average, and anion vacancies' 0.5 eV."}, "notes": ["The remaining notes are on the crystal's structure and ground state.", "The gap in r²SCAN is typically 20 to 30% too narrow, by our tests."], "caution": "Some of these results are doubtful; see the notes after them.", "values": {"host_band_gap_eV": 1.92, "stable_charges": [1, 0, -1], "further_charges_may_be_stable": true, "transition_levels": [{"charges": "+1/0", "above_valence_band_eV": 0.71, "below_conduction_band_eV": 1.21}, {"charges": "0/-1", "above_valence_band_eV": 0.87, "below_conduction_band_eV": 1.05}]}, "structure": {"cell": {"a": 9.863, "b": 5.447, "c": 5.154}, "sites": [["Hg", "4a", 0.1582, 0.1092, 0], ["P", "4a", 0.0082, 0.7289, 0.1547], ["P", "4a", 0.1195, 0.437, 0.3492]], "relaxed_in": "r²SCAN", "starting_structure": "a calculated one from the Open Quantum Materials Database"}, "ground_state": {"method": "r²SCAN", "program": "our DFT code", "energy_above_hull_meV_per_atom": 0, "magnetic_order": "none"}, "notes_on_the_results": {"notes": ["Charges from +3 to −1 were calculated, in a supercell of 48 atoms whose images lie 10.9 Å apart. There, at one mean-value k-point, away from Γ, VASP relaxed 16 defect structures with PBEsol, and then, with r²SCAN, the best at each charge that the defect held. A relaxation stops, often at its first step in the second functional, once it is predicted to gain under 4 meV more in the first or 8 meV in the second, and that gain is counted. One that runs out of steps may have up to 50 meV left. The size correction (after Kumagai and Oba) uses a static permittivity of 14.2 to 16.3 by axis. Of two sites it is on the one that is lowest at a charge of +1, by 0.12 eV in PBEsol. Its other charges were started only there, and on another site its levels may differ.", "VASP then ran HSE06 on four of the defect's structures and on the perfect cell, with the atoms held. Those are the states that were stable in r²SCAN or might become so, and the hybrid hasn't tested any other charge. The valence-band top is the perfect cell's highest level, moved by r²SCAN's step from its k-point to the true top, and the gap of 1.9 eV is HSE06's by our DFT code. These values leave out spin–orbit coupling, which widens the ground state's gap by 0.02 eV.", "As the Fermi level rises through the gap, the defect's charge seems to go from +1 to 0, then −1. (+1/0) lies 0.71 eV above the valence-band top and 1.21 eV below the conduction-band bottom. (0/−1) lies 0.87 eV above the valence-band top and 1.05 eV below the conduction-band bottom.", "Counting from the valence-band top, the study from r²SCAN's energies, in the same gap, has (+1/0) at 0.65 eV; (0/−1) at 0.87 eV.", "At a charge of +1, its 2 nearest P (at first 2.18 to 2.21 Å away) move about 0.45 Å inwards, and its nearest Hg (at first 2.58 Å away) moves about 0.5 Å outwards. At a charge of 0, with one unpaired electron and 47% of the atoms' spin on two P, its 2 nearest P (at first 2.18 to 2.21 Å away) move about 0.25 Å inwards, and its nearest Hg (at first 2.58 Å away) moves about 0.4 Å outwards. At a charge of −1, its 2 nearest P (at first 2.18 to 2.21 Å away) move about 0.3 Å inwards, and its nearest Hg (at first 2.58 Å away) moves about 0.35 Å outwards.", "The study in r²SCAN has these doubts, which the hybrid hasn't tested. A separate search, for the crystal's doping limits, found this defect lower, with a formation energy at the valence-band top of 4.12 eV at a charge of −2 and 5.56 eV at −3, though perhaps on another site. So a stable charge or a level may be missing or wrong here.", "The charge 0 is stable by only 0.08 eV, which is within this method's error, so it may not be stable at all."]}, "run_times": {"this_property": ["Our DFT code, r²SCAN single point (12 atoms, 36 k-points): 10 s on 4 vCPUs (AMD EPYC).", "Our DFT code, HSE06 single point with band energies (12 atoms, 64 k-points, bands at 4 k-points): 1.9 min on 16 vCPUs (AMD EPYC).", "Our DFT code, r²SCAN single point with band energies (12 atoms, 64 k-points, bands at 4 k-points): 13 s on 4 vCPUs (AMD EPYC).", "Our DFT code, r²SCAN DFPT Γ-point phonons, permittivity and Born charges with their ground state (12 atoms, 72 k-points, 196-point k-mesh for the density and further k-points of its own for the field's response): 87 s on 16 vCPUs (AMD EPYC).", "pydefect, finite-size charge corrections, 20 runs: 1 to 3 s each on 4 vCPUs, summing to 41 s.", "Its runs, timed or not, include those on the perfect crystal, and the semilocal search for the defect's structures."]}}